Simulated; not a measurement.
{"material": "amorphous Ba₀.₈Al₀.₂O₁.₁ on 4H-SiC", "family": "amorphous insulators on GaN and silicon carbide", "design": {"channel": "4H-SiC", "host": "Ba", "guest": "Al", "share": 0.2, "nitrogen": 0}, "what": "one periodic stack of amorphous Ba₀.₈Al₀.₂O₁.₁ and 4H-SiC(0001), with two interfaces", "formula": "Al8Ba32C120H24O56Si120", "method": "Quenched from the melt with the learned potential PET-MAD, and partly relaxed in r²SCAN with the channel's inner planes held. The barriers use this stack's line-up, HSE06 edges for the channel, and dielectric-dependent PBE0 edges for the vibrating glass. The channel is two mirrored halves, whose backs are capped with hydrogen and face each other across a gap.", "check_against_measurements": {"summary": "Barriers for holes were compared with 18 photoemission values from three groups, mostly of simple oxides on GaN. A change of insulator within one group's values was 0.63 eV off, against 1.03 eV for predicting no change, but among the metal oxides alone it was hardly better than predicting no change. Barriers for electrons failed the same check (1.6 eV off, no better than no change), and oxynitrides, the interface's own dipole and the other properties are unchecked.", "properties": {"barrier for holes": {"bar": "missed, with an error in a change of 0.63 eV, where 0.5 was allowed and predicting no change gives 1.03", "least_change_taken_as_resolved": "0.65 eV"}}, "failed": {"barrier for electrons": "an error in a change of 1.63 eV, against a bar of 0.50 and 1.60 for predicting no change"}}, "known_limit": "Against 12 measured cases on GaN and SiC, ten of this method's conduction edges were within about 0.8 eV, as often high as low. MgO's was about 3 eV too low, and that of an oxide of Al and Ti 1.5 eV too high. So a change in the barrier for electrons between insulators was no better than predicting none.", "caveats": ["By our own rule, a cell is partly crystallised if its cations' strongest Bragg peak is over half a perfect crystal's. Glassy ones have 0.15 to 0.4 of it, and some lie between.", "The hybrid's gaps of these glasses can miss those of real films by about 2 eV either way. Silica's is 9.9 eV against a measured 8.9 (Afanas'ev and Stesmans, 2000), and MgO's barriers on GaN are 2.3 eV for holes and 0.1 for electrons, against a measured 1.2 and 2.8 (Supardan and colleagues, 2019)."], "quench_ps": 13.8, "partly_crystallised": false, "strongest_bragg_peak_of_the_cations": 0.25, "barriers_ev": {"electrons": 0.988, "holes": 0.35}, "r2scan_gap_at_one_k_point_ev": 0.651, "largest_force_left_ev_angstrom": 0.086, "structure_from_learned_potential": {"lattice_angstrom": [[9.228, 5.328, 0.0], [-9.228, 5.328, 0.0], [0.0, 0.0, 49.889]], "sites_fractional": [["Si", 0.9948, 0.4956, 0.5511], ["Si", 0.1693, 0.8341, 0.549], ["Si", 0.0022, 0.0003, 0.548], ["Si", 0.1687, 0.3403, 0.5511], ["Si", 0.3384, 0.6684, 0.5514], ["Si", 0.3326, 0.17, 0.5492], ["Si", 0.4979, 0.5024, 0.5498], ["Si", 0.6683, 0.8361, 0.5418], ["Si", 0.5026, 0.0082, 0.5515], ["Si", 0.6657, 0.3372, 0.5487], ["Si", 0.8361, 0.6686, 0.5499], ["Si", 0.834, 0.1665, 0.5509], ["C", 0.1679, 0.6653, 0.5383], ["C", 0.3348, 0.0027, 0.5374], ["C", 0.1664, 0.17, 0.5372], ["C", 0.3352, 0.5036, 0.5369], ["C", 0.5014, 0.839, 0.5372], ["C", 0.4986, 0.3363, 0.5362], ["C", 0.6678, 0.6673, 0.5373], ["C", 0.8362, 0.0024, 0.5361], ["C", 0.6687, 0.17, 0.5375], ["C", 0.833, 0.5027, 0.5369], ["C", 0.0015, 0.8331, 0.5362], ["C", 0.9991, 0.3326, 0.5374], ["Si", 0.1666, 0.6655, 0.4997], ["Si", 0.3338, 0.0008, 0.4992], ["Si", 0.167, 0.1678, 0.4991], ["Si", 0.3329, 0.5001, 0.4992], ["Si", 0.4992, 0.8343, 0.4985], ["Si", 0.4992, 0.3336, 0.4987], ["Si", 0.6667, 0.6656, 0.4983], ["Si", 0.8345, 0.0015, 0.4979], ["Si", 0.6671, 0.1675, 0.4994], ["Si", 0.8338, 0.5005, 0.4991], ["Si", 0.0006, 0.8328, 0.4986], ["Si", 0.9997, 0.3335, 0.4995], ["C", 0.1667, 0.5, 0.4863], ["C", 0.3333, 0.8333, 0.4863], ["C", 0.1667, 1.0, 0.4863], ["C", 0.3333, 0.3333, 0.4863], ["C", 0.5, 0.6667, 0.4863], ["C", 0.5, 0.1667, 0.4863], ["C", 0.6667, 0.5, 0.4863], ["C", 0.8333, 0.8333, 0.4863], ["C", 0.6667, 1.0, 0.4863], ["C", 0.8333, 0.3333, 0.4863], ["C", 0.0, 0.6667, 0.4863], ["C", 0.0, 0.1667, 0.4863], ["Si", 0.1667, 0.5, 0.4484], ["Si", 0.3333, 0.8333, 0.4484], ["Si", 0.1667, 1.0, 0.4484], ["Si", 0.3333, 0.3333, 0.4484], ["Si", 0.5, 0.6667, 0.4484], ["Si", 0.5, 0.1667, 0.4484], ["Si", 0.6667, 0.5, 0.4484], ["Si", 0.8333, 0.8333, 0.4484], ["Si", 0.6667, 1.0, 0.4484], ["Si", 0.8333, 0.3333, 0.4484], ["Si", 0.0, 0.6667, 0.4484], ["Si", 0.0, 0.1667, 0.4484], ["C", 0.1667, 0.6667, 0.4357], ["C", 0.3333, 0.0, 0.4357], ["C", 0.1667, 0.1667, 0.4357], ["C", 0.3333, 0.5, 0.4357], ["C", 0.5, 0.8333, 0.4357], ["C", 0.5, 0.3333, 0.4357], ["C", 0.6667, 0.6667, 0.4357], ["C", 0.8333, 0.0, 0.4357], ["C", 0.6667, 0.1667, 0.4357], ["C", 0.8333, 0.5, 0.4357], ["C", 0.0, 0.8333, 0.4357], ["C", 0.0, 0.3333, 0.4357], ["Si", 0.1667, 0.6667, 0.3979], ["Si", 0.3333, 0.0, 0.3979], ["Si", 0.1667, 0.1667, 0.3979], ["Si", 0.3333, 0.5, 0.3979], ["Si", 0.5, 0.8333, 0.3979], ["Si", 0.5, 0.3333, 0.3979], ["Si", 0.6667, 0.6667, 0.3979], ["Si", 0.8333, 0.0, 0.3979], ["Si", 0.6667, 0.1667, 0.3979], ["Si", 0.8333, 0.5, 0.3979], ["Si", 0.0, 0.8333, 0.3979], ["Si", 0.0, 0.3333, 0.3979], ["C", 1.0, 0.5, 0.3854], ["C", 0.1667, 0.8333, 0.3854], ["C", 0.0, 0.0, 0.3854], ["C", 0.1667, 0.3333, 0.3854], ["C", 0.3333, 0.6667, 0.3854], ["C", 0.3333, 0.1667, 0.3854], ["C", 0.5, 0.5, 0.3854], ["C", 0.6667, 0.8333, 0.3854], ["C", 0.5, 1.0, 0.3854], ["C", 0.6667, 0.3333, 0.3854], ["C", 0.8333, 0.6667, 0.3854], ["C", 0.8333, 0.1667, 0.3854], ["Si", 1.0, 0.5, 0.3474], ["Si", 0.1667, 0.8333, 0.3474], ["Si", 0.0, 0.0, 0.3474], ["Si", 0.1667, 0.3333, 0.3474], ["Si", 0.3333, 0.6667, 0.3474], ["Si", 0.3333, 0.1667, 0.3474], ["Si", 0.5, 0.5, 0.3474], ["Si", 0.6667, 0.8333, 0.3474], ["Si", 0.5, 1.0, 0.3474], ["Si", 0.6667, 0.3333, 0.3474], ["Si", 0.8333, 0.6667, 0.3474], ["Si", 0.8333, 0.1667, 0.3474], ["C", 0.1667, 0.6667, 0.3348], ["C", 0.3333, 0.0, 0.3348], ["C", 0.1667, 0.1667, 0.3348], ["C", 0.3333, 0.5, 0.3348], ["C", 0.5, 0.8333, 0.3348], ["C", 0.5, 0.3333, 0.3348], ["C", 0.6667, 0.6667, 0.3348], ["C", 0.8333, 0.0, 0.3348], ["C", 0.6667, 0.1667, 0.3348], ["C", 0.8333, 0.5, 0.3348], ["C", 0.0, 0.8333, 0.3348], ["C", 0.0, 0.3333, 0.3348], ["H", 0.1667, 0.6667, 0.3133], ["H", 0.3333, 0.0, 0.3133], ["H", 0.1667, 0.1667, 0.3133], ["H", 0.3333, 0.5, 0.3133], ["H", 0.5, 0.8333, 0.3133], ["H", 0.5, 0.3333, 0.3133], ["H", 0.6667, 0.6667, 0.3133], ["H", 0.8333, 0.0, 0.3133], ["H", 0.6667, 0.1667, 0.3133], ["H", 0.8333, 0.5, 0.3133], ["H", 0.0, 0.8333, 0.3133], ["H", 0.0, 0.3333, 0.3133], ["Si", 0.0053, 0.5016, 0.9986], ["Si", 0.169, 0.8385, 0.9997], ["Si", 0.0, 0.9995, 0.9987], ["Si", 0.1629, 0.3321, 0.0079], ["Si", 0.3327, 0.6705, 0.0106], ["Si", 0.3388, 0.169, 0.9998], ["Si", 0.4922, 0.4989, 0.9984], ["Si", 0.6619, 0.8275, 0.9982], ["Si", 0.4995, 0.0016, 0.999], ["Si", 0.6723, 0.3332, 0.9979], ["Si", 0.8325, 0.666, 0.9968], ["Si", 0.8332, 0.1616, 0.9979], ["C", 0.1656, 0.6702, 0.0133], ["C", 0.3348, 0.0021, 0.0131], ["C", 0.1697, 0.1679, 0.0124], ["C", 0.3302, 0.5006, 0.0141], ["C", 0.5012, 0.8363, 0.013], ["C", 0.5026, 0.3364, 0.0114], ["C", 0.663, 0.6627, 0.0112], ["C", 0.8313, 0.9958, 0.0117], ["C", 0.6677, 0.1644, 0.0116], ["C", 0.8377, 0.5016, 0.0111], ["C", 0.0001, 0.8332, 0.0116], ["C", 0.9964, 0.3316, 0.0128], ["Si", 0.1649, 0.6676, 0.0516], ["Si", 0.334, 0.0011, 0.0505], ["Si", 0.1669, 0.1658, 0.0511], ["Si", 0.3338, 0.4998, 0.0524], ["Si", 0.5019, 0.8356, 0.0514], ["Si", 0.5018, 0.3344, 0.0497], ["Si", 0.6672, 0.6658, 0.0494], ["Si", 0.8325, 0.9985, 0.0497], ["Si", 0.6667, 0.1664, 0.0497], ["Si", 0.8336, 0.5004, 0.0494], ["Si", 0.9991, 0.8329, 0.0497], ["Si", 0.9976, 0.3325, 0.0511], ["C", 0.1667, 0.5, 0.063], ["C", 0.3333, 0.8333, 0.063], ["C", 0.1667, 1.0, 0.063], ["C", 0.3333, 0.3333, 0.063], ["C", 0.5, 0.6667, 0.063], ["C", 0.5, 0.1667, 0.063], ["C", 0.6667, 0.5, 0.063], ["C", 0.8333, 0.8333, 0.063], ["C", 0.6667, 1.0, 0.063], ["C", 0.8333, 0.3333, 0.063], ["C", 0.0, 0.6667, 0.063], ["C", 0.0, 0.1667, 0.063], ["Si", 0.1667, 0.5, 0.1009], ["Si", 0.3333, 0.8333, 0.1009], ["Si", 0.1667, 1.0, 0.1009], ["Si", 0.3333, 0.3333, 0.1009], ["Si", 0.5, 0.6667, 0.1009], ["Si", 0.5, 0.1667, 0.1009], ["Si", 0.6667, 0.5, 0.1009], ["Si", 0.8333, 0.8333, 0.1009], ["Si", 0.6667, 1.0, 0.1009], ["Si", 0.8333, 0.3333, 0.1009], ["Si", 0.0, 0.6667, 0.1009], ["Si", 0.0, 0.1667, 0.1009], ["C", 0.1667, 0.6667, 0.1136], ["C", 0.3333, 0.0, 0.1136], ["C", 0.1667, 0.1667, 0.1136], ["C", 0.3333, 0.5, 0.1136], ["C", 0.5, 0.8333, 0.1136], ["C", 0.5, 0.3333, 0.1136], ["C", 0.6667, 0.6667, 0.1136], ["C", 0.8333, 0.0, 0.1136], ["C", 0.6667, 0.1667, 0.1136], ["C", 0.8333, 0.5, 0.1136], ["C", 0.0, 0.8333, 0.1136], ["C", 0.0, 0.3333, 0.1136], ["Si", 0.1667, 0.6667, 0.1514], ["Si", 0.3333, 0.0, 0.1514], ["Si", 0.1667, 0.1667, 0.1514], ["Si", 0.3333, 0.5, 0.1514], ["Si", 0.5, 0.8333, 0.1514], ["Si", 0.5, 0.3333, 0.1514], ["Si", 0.6667, 0.6667, 0.1514], ["Si", 0.8333, 0.0, 0.1514], ["Si", 0.6667, 0.1667, 0.1514], ["Si", 0.8333, 0.5, 0.1514], ["Si", 0.0, 0.8333, 0.1514], ["Si", 0.0, 0.3333, 0.1514], ["C", 1.0, 0.5, 0.1639], ["C", 0.1667, 0.8333, 0.1639], ["C", 0.0, 0.0, 0.1639], ["C", 0.1667, 0.3333, 0.1639], ["C", 0.3333, 0.6667, 0.1639], ["C", 0.3333, 0.1667, 0.1639], ["C", 0.5, 0.5, 0.1639], ["C", 0.6667, 0.8333, 0.1639], ["C", 0.5, 1.0, 0.1639], ["C", 0.6667, 0.3333, 0.1639], ["C", 0.8333, 0.6667, 0.1639], ["C", 0.8333, 0.1667, 0.1639], ["Si", 1.0, 0.5, 0.2019], ["Si", 0.1667, 0.8333, 0.2019], ["Si", 0.0, 0.0, 0.2019], ["Si", 0.1667, 0.3333, 0.2019], ["Si", 0.3333, 0.6667, 0.2019], ["Si", 0.3333, 0.1667, 0.2019], ["Si", 0.5, 0.5, 0.2019], ["Si", 0.6667, 0.8333, 0.2019], ["Si", 0.5, 1.0, 0.2019], ["Si", 0.6667, 0.3333, 0.2019], ["Si", 0.8333, 0.6667, 0.2019], ["Si", 0.8333, 0.1667, 0.2019], ["C", 0.1667, 0.6667, 0.2145], ["C", 0.3333, 0.0, 0.2145], ["C", 0.1667, 0.1667, 0.2145], ["C", 0.3333, 0.5, 0.2145], ["C", 0.5, 0.8333, 0.2145], ["C", 0.5, 0.3333, 0.2145], ["C", 0.6667, 0.6667, 0.2145], ["C", 0.8333, 0.0, 0.2145], ["C", 0.6667, 0.1667, 0.2145], ["C", 0.8333, 0.5, 0.2145], ["C", 0.0, 0.8333, 0.2145], ["C", 0.0, 0.3333, 0.2145], ["H", 0.1667, 0.6667, 0.236], ["H", 0.3333, 0.0, 0.236], ["H", 0.1667, 0.1667, 0.236], ["H", 0.3333, 0.5, 0.236], ["H", 0.5, 0.8333, 0.236], ["H", 0.5, 0.3333, 0.236], ["H", 0.6667, 0.6667, 0.236], ["H", 0.8333, 0.0, 0.236], ["H", 0.6667, 0.1667, 0.236], ["H", 0.8333, 0.5, 0.236], ["H", 0.0, 0.8333, 0.236], ["H", 0.0, 0.3333, 0.236], ["Ba", 0.6043, 0.4493, 0.9343], ["O", 0.6483, 0.6148, 0.8329], ["O", 0.8347, 0.4205, 0.7634], ["O", 0.8818, 0.9717, 0.8584], ["Ba", 0.3422, 0.0195, 0.622], ["O", 0.1521, 0.5826, 0.9132], ["Ba", 0.893, 0.3519, 0.9278], ["O", 0.1901, 0.0114, 0.7934], ["O", 0.8536, 0.1677, 0.966], ["Ba", 0.7462, 0.1213, 0.8234], ["O", 0.5716, 0.2261, 0.832], ["Ba", 0.7784, 0.2832, 0.618], ["O", 0.6494, 0.3432, 0.5813], ["O", 0.0497, 0.7283, 0.7621], ["O", 0.9948, 0.3439, 0.8269], ["O", 0.8787, 0.0484, 0.785], ["Ba", 0.776, 0.5929, 0.6357], ["Ba", 0.6101, 0.8689, 0.6082], ["O", 0.6699, 0.7357, 0.653], ["Ba", 0.9826, 0.3382, 0.6837], ["O", 0.6801, 0.3283, 0.966], ["O", 0.2981, 0.7499, 0.7133], ["O", 0.8119, 0.1166, 0.651], ["O", 0.8648, 0.6061, 0.7154], ["Al", 0.3166, 0.5982, 0.718], ["Ba", 0.9767, 0.9419, 0.751], ["O", 0.7777, 0.9412, 0.7148], ["O", 0.1985, 0.1082, 0.8652], ["Ba", 0.5599, 0.7056, 0.7927], ["Ba", 0.8255, 0.9612, 0.9346], ["Ba", 0.3121, 0.2553, 0.6969], ["O", 0.5529, 0.0822, 0.7721], ["O", 0.4398, 0.4874, 0.9675], ["O", 0.8039, 0.4974, 0.8985], ["O", 0.956, 0.5006, 0.6515], ["O", 0.1625, 0.2935, 0.6605], ["Ba", 0.6254, 0.7741, 0.8644], ["Al", 0.0046, 0.8393, 0.5953], ["O", 0.9953, 0.9836, 0.5807], ["Ba", 0.0325, 0.5071, 0.8648], ["O", 0.3639, 0.6819, 0.5832], ["Ba", 0.1608, 0.6355, 0.6158], ["Ba", 0.5746, 0.3309, 0.7835], ["O", 0.5071, 0.5016, 0.5828], ["O", 0.8313, 0.6692, 0.9645], ["Ba", 0.1276, 0.1997, 0.8148], ["Ba", 0.3949, 0.5167, 0.6414], ["O", 0.4321, 0.6175, 0.7455], ["Ba", 0.3022, 0.9537, 0.7525], ["Al", 0.8774, 0.5932, 0.7509], ["O", 0.5035, 0.012, 0.5839], ["Ba", 0.7832, 0.1506, 0.751], ["O", 0.0301, 0.8522, 0.6296], ["Ba", 0.3426, 0.9625, 0.8289], ["Al", 0.2566, 0.0915, 0.8983], ["Ba", 0.3232, 0.6812, 0.9466], ["Ba", 0.94, 0.7835, 0.8144], ["Al", 0.4966, 0.3426, 0.5952], ["O", 0.1398, 0.9978, 0.7045], ["Ba", 0.0444, 0.173, 0.6161], ["O", 0.1914, 0.8455, 0.967], ["O", 0.4793, 0.9894, 0.9664], ["O", 0.6318, 0.8169, 0.9667], ["O", 0.3862, 0.3198, 0.7446], ["O", 0.2844, 0.4338, 0.7882], ["O", 0.181, 0.4188, 0.7293], ["O", 0.0466, 0.512, 0.9675], ["Ba", 0.1841, 0.2658, 0.9396], ["O", 0.992, 0.2017, 0.8993], ["O", 0.5073, 0.3369, 0.6298], ["Ba", 0.0914, 0.5309, 0.7901], ["O", 0.4049, 0.8382, 0.6393], ["O", 0.8281, 0.1407, 0.5829], ["O", 0.1589, 0.8385, 0.5822], ["O", 0.0993, 0.7012, 0.8316], ["Ba", 0.0899, 0.7444, 0.69], ["Ba", 0.5445, 0.8764, 0.6821], ["O", 0.3714, 0.2704, 0.9086], ["O", 0.1769, 0.3538, 0.5831], ["O", 0.4031, 0.5805, 0.6894], ["O", 0.337, 0.1574, 0.967], ["O", 0.3429, 0.1855, 0.5823], ["O", 0.7579, 0.6527, 0.7649], ["O", 0.9732, 0.4814, 0.583], ["O", 0.0671, 0.0011, 0.909], ["Al", 0.3381, 0.0087, 0.9515], ["O", 0.0192, 0.0167, 0.967], ["Ba", 0.5789, 0.3944, 0.8627], ["Ba", 0.6491, 0.6471, 0.7168], ["Ba", 0.9149, 0.9651, 0.6728], ["O", 0.5264, 0.8524, 0.8312], ["Ba", 0.0164, 0.7358, 0.9233], ["Al", 0.0234, 0.0783, 0.88], ["Al", 0.3135, 0.4277, 0.7543], ["O", 0.3109, 0.9832, 0.9172], ["O", 0.8462, 0.6862, 0.5831]]}, "structure_after_r2scan": {"lattice_angstrom": [[9.228, 5.328, 0.0], [-9.228, 5.328, 0.0], [0.0, 0.0, 49.889]], "sites_fractional": [["Si", 0.9922, 0.4931, 0.5509], ["Si", 0.1681, 0.8314, 0.5489], ["Si", 0.0015, 0.9981, 0.5481], ["Si", 0.1666, 0.3377, 0.5515], ["Si", 0.3366, 0.6656, 0.551], ["Si", 0.3305, 0.1664, 0.5491], ["Si", 0.4959, 0.4988, 0.5498], ["Si", 0.6669, 0.8342, 0.5411], ["Si", 0.5017, 0.0062, 0.5516], ["Si", 0.6648, 0.3354, 0.5487], ["Si", 0.8351, 0.667, 0.5494], ["Si", 0.8326, 0.1647, 0.5506], ["C", 0.1663, 0.6632, 0.5381], ["C", 0.3335, 0.0, 0.5373], ["C", 0.165, 0.168, 0.5372], ["C", 0.3335, 0.5007, 0.5369], ["C", 0.5004, 0.837, 0.5371], ["C", 0.4974, 0.3336, 0.5361], ["C", 0.6659, 0.6654, 0.5372], ["C", 0.8351, 0.0, 0.5361], ["C", 0.6677, 0.1686, 0.5374], ["C", 0.8312, 0.501, 0.5366], ["C", 0.0009, 0.8317, 0.5359], ["C", 0.9981, 0.331, 0.5373], ["Si", 0.1661, 0.6649, 0.4998], ["Si", 0.3337, 0.0004, 0.4993], ["Si", 0.1668, 0.1674, 0.4993], ["Si", 0.3324, 0.4992, 0.4994], ["Si", 0.4992, 0.8342, 0.4985], ["Si", 0.4987, 0.333, 0.4988], ["Si", 0.6663, 0.6652, 0.4982], ["Si", 0.8344, 0.0011, 0.4979], ["Si", 0.667, 0.1675, 0.4995], ["Si", 0.8336, 0.5002, 0.4991], ["Si", 0.0007, 0.8327, 0.4986], ["Si", 0.9996, 0.3332, 0.4997], ["C", 0.1667, 0.5, 0.4863], ["C", 0.3333, 0.8333, 0.4863], ["C", 0.1667, 1.0, 0.4863], ["C", 0.3333, 0.3333, 0.4863], ["C", 0.5, 0.6667, 0.4863], ["C", 0.5, 0.1667, 0.4863], ["C", 0.6667, 0.5, 0.4863], ["C", 0.8333, 0.8333, 0.4863], ["C", 0.6667, 1.0, 0.4863], ["C", 0.8333, 0.3333, 0.4863], ["C", 0.0, 0.6667, 0.4863], ["C", 0.0, 0.1667, 0.4863], ["Si", 0.1667, 0.5, 0.4484], ["Si", 0.3333, 0.8333, 0.4484], ["Si", 0.1667, 1.0, 0.4484], ["Si", 0.3333, 0.3333, 0.4484], ["Si", 0.5, 0.6667, 0.4484], ["Si", 0.5, 0.1667, 0.4484], ["Si", 0.6667, 0.5, 0.4484], ["Si", 0.8333, 0.8333, 0.4484], ["Si", 0.6667, 1.0, 0.4484], ["Si", 0.8333, 0.3333, 0.4484], ["Si", 0.0, 0.6667, 0.4484], ["Si", 0.0, 0.1667, 0.4484], ["C", 0.1667, 0.6667, 0.4357], ["C", 0.3333, 0.0, 0.4357], ["C", 0.1667, 0.1667, 0.4357], ["C", 0.3333, 0.5, 0.4357], ["C", 0.5, 0.8333, 0.4357], ["C", 0.5, 0.3333, 0.4357], ["C", 0.6667, 0.6667, 0.4357], ["C", 0.8333, 0.0, 0.4357], ["C", 0.6667, 0.1667, 0.4357], ["C", 0.8333, 0.5, 0.4357], ["C", 0.0, 0.8333, 0.4357], ["C", 0.0, 0.3333, 0.4357], ["Si", 0.1667, 0.6667, 0.3979], ["Si", 0.3333, 0.0, 0.3979], ["Si", 0.1667, 0.1667, 0.3979], ["Si", 0.3333, 0.5, 0.3979], ["Si", 0.5, 0.8333, 0.3979], ["Si", 0.5, 0.3333, 0.3979], ["Si", 0.6667, 0.6667, 0.3979], ["Si", 0.8333, 0.0, 0.3979], ["Si", 0.6667, 0.1667, 0.3979], ["Si", 0.8333, 0.5, 0.3979], ["Si", 0.0, 0.8333, 0.3979], ["Si", 0.0, 0.3333, 0.3979], ["C", 1.0, 0.5, 0.3854], ["C", 0.1667, 0.8333, 0.3854], ["C", 0.0, 0.0, 0.3854], ["C", 0.1667, 0.3333, 0.3854], ["C", 0.3333, 0.6667, 0.3854], ["C", 0.3333, 0.1667, 0.3854], ["C", 0.5, 0.5, 0.3854], ["C", 0.6667, 0.8333, 0.3854], ["C", 0.5, 1.0, 0.3854], ["C", 0.6667, 0.3333, 0.3854], ["C", 0.8333, 0.6667, 0.3854], ["C", 0.8333, 0.1667, 0.3854], ["Si", 1.0, 0.5, 0.3474], ["Si", 0.1667, 0.8333, 0.3474], ["Si", 0.0, 0.0, 0.3474], ["Si", 0.1667, 0.3333, 0.3474], ["Si", 0.3333, 0.6667, 0.3474], ["Si", 0.3333, 0.1667, 0.3474], ["Si", 0.5, 0.5, 0.3474], ["Si", 0.6667, 0.8333, 0.3474], ["Si", 0.5, 1.0, 0.3474], ["Si", 0.6667, 0.3333, 0.3474], ["Si", 0.8333, 0.6667, 0.3474], ["Si", 0.8333, 0.1667, 0.3474], ["C", 0.1667, 0.6667, 0.3348], ["C", 0.3333, 0.0, 0.3348], ["C", 0.1667, 0.1667, 0.3348], ["C", 0.3333, 0.5, 0.3348], ["C", 0.5, 0.8333, 0.3348], ["C", 0.5, 0.3333, 0.3348], ["C", 0.6667, 0.6667, 0.3348], ["C", 0.8333, 0.0, 0.3348], ["C", 0.6667, 0.1667, 0.3348], ["C", 0.8333, 0.5, 0.3348], ["C", 0.0, 0.8333, 0.3348], ["C", 0.0, 0.3333, 0.3348], ["H", 0.1667, 0.6667, 0.3133], ["H", 0.3333, 0.0, 0.3133], ["H", 0.1667, 0.1667, 0.3133], ["H", 0.3333, 0.5, 0.3133], ["H", 0.5, 0.8333, 0.3133], ["H", 0.5, 0.3333, 0.3133], ["H", 0.6667, 0.6667, 0.3133], ["H", 0.8333, 0.0, 0.3133], ["H", 0.6667, 0.1667, 0.3133], ["H", 0.8333, 0.5, 0.3133], ["H", 0.0, 0.8333, 0.3133], ["H", 0.0, 0.3333, 0.3133], ["Si", 0.0056, 0.5013, 0.9987], ["Si", 0.1682, 0.8388, 0.9994], ["Si", 0.9975, 0.9987, 0.9985], ["Si", 0.163, 0.3325, 0.0087], ["Si", 0.3331, 0.6704, 0.0093], ["Si", 0.3381, 0.1688, 0.9999], ["Si", 0.4919, 0.4984, 0.9987], ["Si", 0.6619, 0.8273, 0.998], ["Si", 0.499, 0.002, 0.9989], ["Si", 0.6711, 0.334, 0.9975], ["Si", 0.8331, 0.666, 0.9965], ["Si", 0.8324, 0.1625, 0.9979], ["C", 0.166, 0.6706, 0.0131], ["C", 0.3341, 0.0019, 0.013], ["C", 0.1685, 0.1675, 0.0123], ["C", 0.3303, 0.501, 0.0147], ["C", 0.5012, 0.8363, 0.0129], ["C", 0.502, 0.3361, 0.0115], ["C", 0.6635, 0.6629, 0.0112], ["C", 0.8302, 0.9963, 0.0117], ["C", 0.6672, 0.1655, 0.0114], ["C", 0.8374, 0.5013, 0.011], ["C", 0.9996, 0.8332, 0.0115], ["C", 0.9963, 0.3314, 0.013], ["Si", 0.1653, 0.6679, 0.0513], ["Si", 0.334, 0.001, 0.0503], ["Si", 0.1665, 0.1656, 0.051], ["Si", 0.3338, 0.5001, 0.0526], ["Si", 0.5015, 0.8354, 0.0511], ["Si", 0.5019, 0.3343, 0.0495], ["Si", 0.6673, 0.6657, 0.0492], ["Si", 0.832, 0.9982, 0.0494], ["Si", 0.6664, 0.1663, 0.0494], ["Si", 0.8337, 0.5003, 0.0491], ["Si", 0.999, 0.8329, 0.0494], ["Si", 0.9974, 0.3322, 0.0511], ["C", 0.1667, 0.5, 0.063], ["C", 0.3333, 0.8333, 0.063], ["C", 0.1667, 1.0, 0.063], ["C", 0.3333, 0.3333, 0.063], ["C", 0.5, 0.6667, 0.063], ["C", 0.5, 0.1667, 0.063], ["C", 0.6667, 0.5, 0.063], ["C", 0.8333, 0.8333, 0.063], ["C", 0.6667, 1.0, 0.063], ["C", 0.8333, 0.3333, 0.063], ["C", 0.0, 0.6667, 0.063], ["C", 0.0, 0.1667, 0.063], ["Si", 0.1667, 0.5, 0.1009], ["Si", 0.3333, 0.8333, 0.1009], ["Si", 0.1667, 1.0, 0.1009], ["Si", 0.3333, 0.3333, 0.1009], ["Si", 0.5, 0.6667, 0.1009], ["Si", 0.5, 0.1667, 0.1009], ["Si", 0.6667, 0.5, 0.1009], ["Si", 0.8333, 0.8333, 0.1009], ["Si", 0.6667, 1.0, 0.1009], ["Si", 0.8333, 0.3333, 0.1009], ["Si", 0.0, 0.6667, 0.1009], ["Si", 0.0, 0.1667, 0.1009], ["C", 0.1667, 0.6667, 0.1136], ["C", 0.3333, 0.0, 0.1136], ["C", 0.1667, 0.1667, 0.1136], ["C", 0.3333, 0.5, 0.1136], ["C", 0.5, 0.8333, 0.1136], ["C", 0.5, 0.3333, 0.1136], ["C", 0.6667, 0.6667, 0.1136], ["C", 0.8333, 0.0, 0.1136], ["C", 0.6667, 0.1667, 0.1136], ["C", 0.8333, 0.5, 0.1136], ["C", 0.0, 0.8333, 0.1136], ["C", 0.0, 0.3333, 0.1136], ["Si", 0.1667, 0.6667, 0.1514], ["Si", 0.3333, 0.0, 0.1514], ["Si", 0.1667, 0.1667, 0.1514], ["Si", 0.3333, 0.5, 0.1514], ["Si", 0.5, 0.8333, 0.1514], ["Si", 0.5, 0.3333, 0.1514], ["Si", 0.6667, 0.6667, 0.1514], ["Si", 0.8333, 0.0, 0.1514], ["Si", 0.6667, 0.1667, 0.1514], ["Si", 0.8333, 0.5, 0.1514], ["Si", 0.0, 0.8333, 0.1514], ["Si", 0.0, 0.3333, 0.1514], ["C", 1.0, 0.5, 0.1639], ["C", 0.1667, 0.8333, 0.1639], ["C", 0.0, 0.0, 0.1639], ["C", 0.1667, 0.3333, 0.1639], ["C", 0.3333, 0.6667, 0.1639], ["C", 0.3333, 0.1667, 0.1639], ["C", 0.5, 0.5, 0.1639], ["C", 0.6667, 0.8333, 0.1639], ["C", 0.5, 1.0, 0.1639], ["C", 0.6667, 0.3333, 0.1639], ["C", 0.8333, 0.6667, 0.1639], ["C", 0.8333, 0.1667, 0.1639], ["Si", 1.0, 0.5, 0.2019], ["Si", 0.1667, 0.8333, 0.2019], ["Si", 0.0, 0.0, 0.2019], ["Si", 0.1667, 0.3333, 0.2019], ["Si", 0.3333, 0.6667, 0.2019], ["Si", 0.3333, 0.1667, 0.2019], ["Si", 0.5, 0.5, 0.2019], ["Si", 0.6667, 0.8333, 0.2019], ["Si", 0.5, 1.0, 0.2019], ["Si", 0.6667, 0.3333, 0.2019], ["Si", 0.8333, 0.6667, 0.2019], ["Si", 0.8333, 0.1667, 0.2019], ["C", 0.1667, 0.6667, 0.2145], ["C", 0.3333, 0.0, 0.2145], ["C", 0.1667, 0.1667, 0.2145], ["C", 0.3333, 0.5, 0.2145], ["C", 0.5, 0.8333, 0.2145], ["C", 0.5, 0.3333, 0.2145], ["C", 0.6667, 0.6667, 0.2145], ["C", 0.8333, 0.0, 0.2145], ["C", 0.6667, 0.1667, 0.2145], ["C", 0.8333, 0.5, 0.2145], ["C", 0.0, 0.8333, 0.2145], ["C", 0.0, 0.3333, 0.2145], ["H", 0.1667, 0.6667, 0.236], ["H", 0.3333, 0.0, 0.236], ["H", 0.1667, 0.1667, 0.236], ["H", 0.3333, 0.5, 0.236], ["H", 0.5, 0.8333, 0.236], ["H", 0.5, 0.3333, 0.236], ["H", 0.6667, 0.6667, 0.236], ["H", 0.8333, 0.0, 0.236], ["H", 0.6667, 0.1667, 0.236], ["H", 0.8333, 0.5, 0.236], ["H", 0.0, 0.8333, 0.236], ["H", 0.0, 0.3333, 0.236], ["Ba", 0.6065, 0.4644, 0.9343], ["O", 0.6734, 0.5885, 0.8327], ["O", 0.8287, 0.3577, 0.7629], ["O", 0.8558, 0.9677, 0.8697], ["Ba", 0.3367, 0.0064, 0.6221], ["O", 0.1636, 0.6044, 0.9121], ["Ba", 0.8914, 0.362, 0.9282], ["O", 0.1687, 0.9574, 0.7896], ["O", 0.8526, 0.1723, 0.966], ["Ba", 0.7614, 0.0851, 0.829], ["O", 0.5781, 0.1883, 0.8326], ["Ba", 0.7624, 0.2617, 0.6181], ["O", 0.648, 0.3408, 0.5813], ["O", 0.0476, 0.6631, 0.7611], ["O", 0.0141, 0.2996, 0.8273], ["O", 0.842, 0.973, 0.7869], ["Ba", 0.7711, 0.5781, 0.6327], ["Ba", 0.6017, 0.856, 0.6091], ["O", 0.66, 0.7166, 0.6501], ["Ba", 0.9543, 0.3138, 0.6848], ["O", 0.6762, 0.3318, 0.9656], ["O", 0.2823, 0.6984, 0.7111], ["O", 0.7951, 0.0935, 0.6511], ["O", 0.8609, 0.5359, 0.714], ["Al", 0.3155, 0.5586, 0.7186], ["Ba", 0.9559, 0.8875, 0.7509], ["O", 0.7657, 0.8991, 0.7149], ["O", 0.1873, 0.11, 0.8664], ["Ba", 0.5857, 0.6865, 0.7934], ["Ba", 0.8183, 0.9693, 0.9339], ["Ba", 0.28, 0.2199, 0.6984], ["O", 0.5184, 0.0161, 0.7754], ["O", 0.4356, 0.4861, 0.9682], ["O", 0.8023, 0.5031, 0.8998], ["O", 0.9455, 0.4763, 0.6498], ["O", 0.1446, 0.2703, 0.6614], ["Ba", 0.6325, 0.7271, 0.8666], ["Al", 0.0036, 0.8347, 0.5951], ["O", 0.9959, 0.9804, 0.5808], ["Ba", 0.0823, 0.4833, 0.8639], ["O", 0.3621, 0.6785, 0.5827], ["Ba", 0.1566, 0.6163, 0.6153], ["Ba", 0.5737, 0.2906, 0.7837], ["O", 0.5051, 0.495, 0.5827], ["O", 0.8336, 0.6684, 0.9644], ["Ba", 0.1385, 0.1513, 0.8147], ["Ba", 0.3855, 0.4921, 0.6425], ["O", 0.4325, 0.5936, 0.7469], ["Ba", 0.2828, 0.8927, 0.7505], ["Al", 0.8758, 0.5305, 0.7496], ["O", 0.503, 0.0087, 0.5839], ["Ba", 0.749, 0.0796, 0.7537], ["O", 0.0248, 0.8422, 0.6294], ["Ba", 0.3703, 0.917, 0.8225], ["Al", 0.2589, 0.1024, 0.8988], ["Ba", 0.3181, 0.6841, 0.9472], ["Ba", 0.952, 0.7168, 0.8097], ["Al", 0.492, 0.3341, 0.5949], ["O", 0.1179, 0.9513, 0.7056], ["Ba", 0.0331, 0.1646, 0.6166], ["O", 0.1905, 0.8468, 0.9666], ["O", 0.4778, 0.9893, 0.9663], ["O", 0.6321, 0.8154, 0.9665], ["O", 0.4326, 0.3236, 0.7401], ["O", 0.3069, 0.3797, 0.7883], ["O", 0.1921, 0.3765, 0.7308], ["O", 0.0503, 0.5097, 0.9677], ["Ba", 0.1835, 0.2685, 0.9414], ["O", 0.0117, 0.233, 0.8996], ["O", 0.5019, 0.3226, 0.6294], ["Ba", 0.1004, 0.4714, 0.7877], ["O", 0.3971, 0.8216, 0.6398], ["O", 0.8258, 0.1352, 0.5825], ["O", 0.1567, 0.8326, 0.5821], ["O", 0.1291, 0.654, 0.8264], ["Ba", 0.0795, 0.7076, 0.6885], ["Ba", 0.5372, 0.8368, 0.683], ["O", 0.3758, 0.2826, 0.9079], ["O", 0.1724, 0.3495, 0.5835], ["O", 0.4081, 0.5419, 0.6907], ["O", 0.3346, 0.1572, 0.9672], ["O", 0.3391, 0.1785, 0.582], ["O", 0.7607, 0.5952, 0.7637], ["O", 0.9665, 0.4769, 0.5827], ["O", 0.0753, 0.0227, 0.9119], ["Al", 0.3379, 0.011, 0.9514], ["O", 0.0121, 0.0157, 0.9668], ["Ba", 0.59, 0.3663, 0.8624], ["Ba", 0.6412, 0.5814, 0.7175], ["Ba", 0.9042, 0.9405, 0.6727], ["O", 0.5382, 0.81, 0.8334], ["Ba", 0.0174, 0.7448, 0.9217], ["Al", 0.0238, 0.0921, 0.8828], ["Al", 0.3374, 0.4011, 0.7545], ["O", 0.315, 0.9934, 0.917], ["O", 0.8444, 0.6847, 0.5824]]}, "definitions": "The barrier for holes is the channel's valence edge less the insulator's, and that for electrons is the insulator's conduction edge less the channel's. By our own rule, the glass's valence edge passes over one filled level for every 20 anions, which in oxides usually puts it 0.2 to 0.7 eV under the highest, and with nitrogen can put it further. Its conduction edge passes over up to as many empty levels that are spread over fewer than ten atoms.", "run_times": ["r²SCAN and HSE06 on the channel's crystal (8 atoms): 8 s on 16 vCPUs (Intel Xeon).", "melt, quench and vibrations of the glass with PET-MAD, 6 runs (105 atoms): 2,397 to 2,538 s each on 4 vCPUs (AMD EPYC).", "r²SCAN relaxation of the glass in the DFT code, 6 runs (105 atoms): 205 to 1,038 s each on 16 vCPUs (AMD EPYC, Intel Xeon).", "levels of the glass in the DFT code, once with HSE06 and twice with dielectric-dependent PBE0, 6 runs (105 atoms): 529 to 970 s each on 16 vCPUs (AMD EPYC, Intel Xeon).", "melt and quench of the insulator on the channel with PET-MAD, 10 runs (264 atoms): 744 to 1,580 s each on 16 vCPUs (AMD EPYC, Intel Xeon).", "r²SCAN relaxation of the stack in the DFT code, 10 runs (360 atoms): 208 to 429 s each on 16 vCPUs (AMD EPYC, Intel Xeon)."]}